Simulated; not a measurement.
{"formula": "Be(H2PO2)2", "space_group": "P4_12_12", "property": "refractive index and optical absorption", "method": {"name": "r²SCAN+rVV10 by independent particles, moved to HSE06's gap, without excitons, local fields, phonons or spin–orbit coupling", "program": "dft", "known_error": "In our tests on 54 crystals with direct gaps over 1.2 eV, it missed the refractive index measured below the gap by 3% on average, while Abbe numbers were about a quarter too high, and absorption near the edge was often only half the measured."}, "notes": ["Local fields would lower the index and the absorption most for light polarised perpendicular to its layers. In our tests on four layered semiconductors, that index less the one within the layers was 0.2 to 0.6 too high, so a large birefringence may be half the real one, and a small one many times too small or of the wrong sign.", "The onsets share the error of HSE06's gap. In our tests on 19 crystals other than halides to which it gave over 6 eV, HSE06 missed the measured gap, mostly an edge of absorption, by 0.65 eV on average, and was usually too narrow.", "The remaining notes are on the crystal's structure and ground state.", "The gap in r²SCAN+rVV10 is typically 20 to 30% too narrow, by our tests."], "values": {"refractive_index_at_long_wavelengths": 1.58, "electronic_permittivity": 2.49, "refractive_index_at_589_nm": 1.59, "refractive_index_at_589_nm_by_polarisation": {"across c": 1.6, "along c": 1.58}, "birefringence_at_long_wavelengths": 0.018, "birefringence_at_589_nm": 0.019, "abbe_number": 64, "onset_of_direct_absorption_at_1_per_μm_eV": 7.65, "onset_above_band_gap_eV": 0.13, "onset_of_direct_absorption_at_10_per_μm_eV": 8.2, "direct_absorption_at_589_nm_per_μm": 0, "efficiency_of_an_ideal_solar_cell_0.5_μm_thick_by_direct_absorption_percent": 0.0}, "structure": {"cell": {"a": 4.998, "c": 19.024}, "sites": [["Be", "4a", 0.01, 0.01, 0], ["H", "8b", 0.0075, 0.1623, 0.1851], ["H", "8b", 0.018, 0.4378, 0.3543], ["P", "8b", 0.0036, 0.4411, 0.1752], ["O", "8b", 0.0565, 0.2197, 0.9362], ["O", "8b", 0.0617, 0.7113, 0.9715]], "relaxed_in": "r²SCAN+rVV10", "starting_structure": "a measured one from the Crystallography Open Database"}, "ground_state": {"method": "r²SCAN+rVV10", "program": "dft", "energy_above_hull_meV_per_atom": 32, "magnetic_order": "none"}, "notes_on_the_results": {"notes": ["Every transition is moved up by 1.10 eV, which makes the least direct gap 7.52 eV, as in HSE06. That is also its band gap.", "The transition across r²SCAN+rVV10's least direct gap, at Γ, is forbidden or nearly so: its Kane energy 2|p|²/m is under 0.01 eV. The first transition at that point whose mean Kane energy is 1 eV or more lies 1.41 eV higher.", "The polarisations' onsets lie close together: their spread, from where one reaches 1 per μm to where all do, is 0.02 eV.", "Up to 15 eV, the mean ε₂, smoothed, has peaks of 2.7 at 9.6 eV and 4.0 at 12.0 eV.", "The remaining notes are on the crystal's structure and ground state.", "Its volume ends 6% smaller than in the measured structure from which it began. The calculation leaves out thermal and zero-point expansion."]}, "run_times": {"this_property": ["HSE06 single point with band energies (44 atoms, 16 k-points, bands at 3 k-points): 34 s on 16 vCPUs (AMD EPYC).", "r²SCAN+rVV10 single point with independent-particle optics (44 atoms, 32 k-points, 119 empty bands): 8.8 min on 4 vCPUs (AMD EPYC).", "r²SCAN+rVV10 single point with independent-particle optics (44 atoms, 32 k-points, 1 k-point for the optics, 80 empty bands): 20 s on 16 vCPUs (AMD EPYC).", "Together these used 50 vCPU-minutes."]}}